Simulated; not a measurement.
{"material": "amorphous Ta₀.₆Si₀.₄O₂.₃ on Si", "family": "amorphous insulators on silicon, germanium and other cubic channels", "design": {"channel": "Si", "host": "Ta", "guest": "Si", "share": 0.4, "nitrogen": 0}, "what": "one periodic stack of amorphous Ta₀.₆Si₀.₄O₂.₃ and Si(001), with two interfaces", "formula": "Ta20O92Si101", "method": "A stack is periodic, with two abrupt interfaces on Si(001), and has no native oxide, interlayer, hydrogen or fixed charge. The insulator has just enough extra anions to take the electrons of the faces' cut bonds. The insulator was melted and quenched between the faces by the learned potential PET-MAD, with every mass set to 25 u, under restraints that keep the channel whole, its back bonds free of anions, the anions apart and the film unpolarised. Then r²SCAN relaxed it for up to about eight steps at one k-point, with the channel's inner planes held, and lined up the two sides by the potentials at their atoms. The insulator's edges are medians over 6 cells of the glass alone, which PET-MAD quenched and r²SCAN relaxed. They are from PBE0 with 1/ε∞ of exact exchange, in one snapshot of PET-MAD's zero-point and 300 K vibrations. The channel's edges are HSE06's at r²SCAN's lattice, with the valence edge raised as spin–orbit coupling raises r²SCAN's. The code is our DFT code, but for the channel's lattice and spin–orbit shift and the glass's ε∞, which are VASP's.", "check_against_measurements": {"summary": "This method failed its check, against internal photoemission from one group on 12 channels and photoemission from seven groups on silicon. Between channels, a change in the insulator's conduction edge over the channel's valence edge was 0.68 eV off (root mean square), where 0.5 was allowed and predicting no change gives 0.70. A change of insulator was 0.69 eV off for electrons, against 0.64, and 0.87 for holes, against 0.92. Without silica, both were about twice as far off as predicting no change. Against internal photoemission, the conduction edges of insulators other than silica lay 0.5 eV too low on silicon, on average, and 0.5 eV too high on germanium. Barriers for holes were 0.7 eV too high on average, and Al₂O₃'s and HfO₂'s on silicon 0.9 to 2.3 eV too high. Nine of the alloy channels weren't compared, SiGe among them. The channel's gap, which the barrier for electrons subtracts, is unchecked, as are the density, the permittivity and the bonds.", "properties": {}}, "caveats": ["The potential feels no long-range field, and it sets where the ions near the interface end up, and so the interface's dipole. Melting eight pairs again in r²SCAN moved their mean barriers by up to 0.7 eV, and the standard errors leave that out.", "A stack has a gap if r²SCAN gives it over 0.3 eV at its one k-point. The others are averaged in, and the mean is unsound if they are the majority.", "By our own rule, a cell is partly crystallised if its cations' strongest Bragg peak is over half a perfect crystal's. Glassy ones have 0.15 to 0.4 of it, and some lie between.", "The hybrid's gaps of these glasses can miss those of real films by about 2 eV either way. Silica's is 9.9 eV against a measured 8.9 (Afanas'ev and Stesmans, 2000)."], "against_photoemission": "This very pair wasn't compared. In the check's Ta₂O₅ on Si, the barrier for holes is 0.53 eV above one group's measured value. This design may miss by another amount.", "this_stack": {"electron_barrier_ev": 0.934, "hole_barrier_ev": 4.333, "r2scan_gap_at_one_k_point_ev": 1.051}, "mean_of_all_stacks": {"electron_barrier_ev": 0.923, "hole_barrier_ev": 4.34, "percent_with_a_gap": 60.0}, "partly_crystallised": false, "strongest_bragg_peak_of_the_cations": 0.297, "mean_atom_of_the_channel_faces": {"bonds_to_insulator_anions": 2.0, "bonds_to_insulator_cations": 0.0, "bonds_along_the_face": 0.0, "share_with_under_four_bonds": 0.062}, "largest_force_left_ev_angstrom": 0.116, "quench_ps": 13.8, "structure_from_learned_potential": {"lattice_angstrom": [[10.88, 0.0, 0.0], [0.0, 10.88, 0.0], [0.0, 0.0, 30.626]], "sites_fractional": [["Si", 0.9937, 0.9848, 0.4374], ["Si", 0.2434, 0.2689, 0.4374], ["Si", 0.9672, 0.479, 0.4493], ["Si", 0.2649, 0.7869, 0.4527], ["Si", 0.4618, 0.0026, 0.4443], ["Si", 0.7716, 0.2636, 0.4378], ["Si", 0.4818, 0.4351, 0.4469], ["Si", 0.7717, 0.7919, 0.4443], ["Si", 0.1089, 0.3884, 0.3985], ["Si", 0.3571, 0.1263, 0.3955], ["Si", 0.1318, 0.8675, 0.3978], ["Si", 0.3815, 0.6254, 0.4126], ["Si", 0.6252, 0.3667, 0.3952], ["Si", 0.8826, 0.1262, 0.396], ["Si", 0.6165, 0.8892, 0.4037], ["Si", 0.8678, 0.629, 0.4042], ["Si", 0.0019, 0.2541, 0.3532], ["Si", 0.2448, 0.9955, 0.3525], ["Si", 0.9979, 0.7439, 0.3564], ["Si", 0.253, 0.509, 0.3593], ["Si", 0.4952, 0.244, 0.3534], ["Si", 0.7473, 0.0014, 0.3557], ["Si", 0.4992, 0.7487, 0.3603], ["Si", 0.7492, 0.504, 0.3559], ["Si", 0.125, 0.125, 0.3108], ["Si", 0.375, 0.375, 0.3108], ["Si", 0.125, 0.625, 0.3108], ["Si", 0.375, 0.875, 0.3108], ["Si", 0.625, 0.125, 0.3108], ["Si", 0.875, 0.375, 0.3108], ["Si", 0.625, 0.625, 0.3108], ["Si", 0.875, 0.875, 0.3108], ["Si", 0.0, 0.0, 0.2664], ["Si", 0.25, 0.25, 0.2664], ["Si", 0.0, 0.5, 0.2664], ["Si", 0.25, 0.75, 0.2664], ["Si", 0.5, 0.0, 0.2664], ["Si", 0.75, 0.25, 0.2664], ["Si", 0.5, 0.5, 0.2664], ["Si", 0.75, 0.75, 0.2664], ["Si", 0.125, 0.375, 0.222], ["Si", 0.375, 0.125, 0.222], ["Si", 0.125, 0.875, 0.222], ["Si", 0.375, 0.625, 0.222], ["Si", 0.625, 0.375, 0.222], ["Si", 0.875, 0.125, 0.222], ["Si", 0.625, 0.875, 0.222], ["Si", 0.875, 0.625, 0.222], ["Si", 0.0, 0.25, 0.1776], ["Si", 0.25, 0.0, 0.1776], ["Si", 0.0, 0.75, 0.1776], ["Si", 0.25, 0.5, 0.1776], ["Si", 0.5, 0.25, 0.1776], ["Si", 0.75, 0.0, 0.1776], ["Si", 0.5, 0.75, 0.1776], ["Si", 0.75, 0.5, 0.1776], ["Si", 0.125, 0.125, 0.1332], ["Si", 0.375, 0.375, 0.1332], ["Si", 0.125, 0.625, 0.1332], ["Si", 0.375, 0.875, 0.1332], ["Si", 0.625, 0.125, 0.1332], ["Si", 0.875, 0.375, 0.1332], ["Si", 0.625, 0.625, 0.1332], ["Si", 0.875, 0.875, 0.1332], ["Si", 0.0092, 0.9911, 0.0918], ["Si", 0.2509, 0.2508, 0.0917], ["Si", 0.9983, 0.5058, 0.0863], ["Si", 0.255, 0.7506, 0.0843], ["Si", 0.4994, 0.9989, 0.0881], ["Si", 0.7497, 0.2476, 0.0915], ["Si", 0.506, 0.5027, 0.086], ["Si", 0.7571, 0.7396, 0.0866], ["Si", 0.1434, 0.3875, 0.0484], ["Si", 0.3667, 0.1254, 0.0464], ["Si", 0.1213, 0.8771, 0.0404], ["Si", 0.3936, 0.6358, 0.0376], ["Si", 0.6303, 0.3637, 0.0439], ["Si", 0.8877, 0.1253, 0.0541], ["Si", 0.6392, 0.8806, 0.047], ["Si", 0.8711, 0.6122, 0.0332], ["Si", 0.0151, 0.2513, 0.0135], ["Si", 0.2094, 0.047, 0.0011], ["Si", 0.9679, 0.7836, 0.9945], ["Si", 0.2754, 0.4924, 0.9979], ["Si", 0.4701, 0.2683, 0.0037], ["Si", 0.7802, 0.0, 0.007], ["Si", 0.5447, 0.7591, 0.9947], ["Si", 0.7849, 0.4096, 0.9906], ["O", 0.6207, 0.1591, 0.6343], ["O", 0.8667, 0.8936, 0.9841], ["O", 0.3563, 0.7388, 0.7166], ["O", 0.9083, 0.573, 0.8226], ["O", 0.0424, 0.5594, 0.7052], ["O", 0.1424, 0.8863, 0.8686], ["Ta", 0.0218, 0.2271, 0.6104], ["Ta", 0.9673, 0.5257, 0.563], ["O", 0.2675, 0.7828, 0.9331], ["O", 0.2662, 0.6297, 0.8654], ["O", 0.8189, 0.1675, 0.8953], ["O", 0.5341, 0.3601, 0.4907], ["O", 0.9309, 0.9388, 0.7091], ["O", 0.7379, 0.9579, 0.6601], ["Ta", 0.5083, 0.3075, 0.8174], ["O", 0.8833, 0.388, 0.8743], ["Ta", 0.0698, 0.425, 0.7629], ["Ta", 0.2555, 0.9926, 0.6011], ["O", 0.2416, 0.0484, 0.5401], ["O", 0.9528, 0.0501, 0.8369], ["O", 0.7393, 0.7704, 0.4958], ["O", 0.7898, 0.738, 0.6768], ["O", 0.7357, 0.8032, 0.5803], ["Si", 0.6608, 0.6539, 0.915], ["O", 0.54, 0.5805, 0.8969], ["O", 0.5772, 0.5853, 0.7367], ["O", 0.8154, 0.5982, 0.5467], ["Ta", 0.2873, 0.9337, 0.9011], ["Si", 0.0698, 0.9113, 0.7224], ["O", 0.2634, 0.5318, 0.6665], ["O", 0.039, 0.5611, 0.8936], ["O", 0.9572, 0.3625, 0.5743], ["O", 0.4327, 0.3089, 0.6077], ["Ta", 0.2052, 0.6373, 0.7094], ["O", 0.4778, 0.4348, 0.6798], ["O", 0.1473, 0.3014, 0.7338], ["Ta", 0.7761, 0.8608, 0.7216], ["O", 0.9256, 0.5585, 0.6246], ["O", 0.864, 0.3711, 0.4541], ["Si", 0.5618, 0.8973, 0.9079], ["O", 0.091, 0.2082, 0.8836], ["O", 0.0568, 0.0278, 0.4826], ["O", 0.3697, 0.8935, 0.4629], ["O", 0.1466, 0.0369, 0.7162], ["O", 0.3054, 0.0922, 0.8698], ["O", 0.8696, 0.7972, 0.8397], ["O", 0.3553, 0.2487, 0.7895], ["O", 0.7658, 0.9903, 0.77], ["Si", 0.9058, 0.5319, 0.8749], ["O", 0.304, 0.5174, 0.9364], ["O", 0.1225, 0.7911, 0.6982], ["O", 0.3026, 0.923, 0.6566], ["O", 0.4722, 0.4996, 0.8165], ["O", 0.58, 0.1672, 0.7867], ["O", 0.1029, 0.1493, 0.9878], ["Si", 0.1123, 0.758, 0.5442], ["O", 0.6392, 0.3914, 0.7841], ["O", 0.2709, 0.0184, 0.9533], ["Ta", 0.0086, 0.899, 0.8308], ["O", 0.1766, 0.3216, 0.6238], ["O", 0.0064, 0.514, 0.4982], ["O", 0.7119, 0.3598, 0.947], ["Ta", 0.3827, 0.5209, 0.8804], ["O", 0.9552, 0.3303, 0.6601], ["O", 0.724, 0.0982, 0.9726], ["O", 0.3311, 0.2298, 0.6906], ["Ta", 0.9312, 0.2297, 0.8578], ["O", 0.7565, 0.1679, 0.7034], ["O", 0.8505, 0.2308, 0.8005], ["O", 0.4967, 0.1044, 0.4818], ["O", 0.0244, 0.7538, 0.946], ["O", 0.6775, 0.6335, 0.8131], ["O", 0.5858, 0.6377, 0.6493], ["O", 0.8698, 0.1381, 0.6245], ["O", 0.1801, 0.8446, 0.5794], ["O", 0.9169, 0.3353, 0.985], ["O", 0.3458, 0.3754, 0.445], ["O", 0.7243, 0.4677, 0.6819], ["O", 0.4379, 0.8827, 0.8775], ["Ta", 0.1583, 0.6487, 0.9278], ["O", 0.6599, 0.7921, 0.8946], ["Si", 0.5943, 0.5356, 0.7859], ["O", 0.2007, 0.5554, 0.7637], ["O", 0.0854, 0.3489, 0.8181], ["Si", 0.5118, 0.1832, 0.5993], ["Si", 0.577, 0.2185, 0.502], ["O", 0.5822, 0.2004, 0.5535], ["Ta", 0.6658, 0.7902, 0.6364], ["O", 0.1717, 0.1187, 0.7967], ["Si", 0.7496, 0.1077, 0.6535], ["Ta", 0.2601, 0.148, 0.7414], ["Ta", 0.2233, 0.2219, 0.843], ["Si", 0.5885, 0.5286, 0.6867], ["O", 0.792, 0.5957, 0.9009], ["O", 0.1301, 0.0857, 0.6237], ["O", 0.9622, 0.7893, 0.5388], ["O", 0.5831, 0.2734, 0.8695], ["Ta", 0.7384, 0.1545, 0.7644], ["O", 0.0392, 0.1697, 0.5509], ["O", 0.8332, 0.7361, 0.7601], ["O", 0.7127, 0.1999, 0.481], ["O", 0.385, 0.0195, 0.7351], ["O", 0.9085, 0.4165, 0.7433], ["O", 0.5182, 0.8736, 0.6414], ["O", 0.1838, 0.7612, 0.497], ["Si", 0.8172, 0.6848, 0.8088], ["Ta", 0.8993, 0.4771, 0.679], ["O", 0.8846, 0.8883, 0.4482], ["O", 0.5091, 0.8625, 0.9566], ["Ta", 0.6585, 0.1934, 0.9253], ["O", 0.6404, 0.664, 0.9678], ["O", 0.6079, 0.0341, 0.9007], ["Ta", 0.3272, 0.3633, 0.6528], ["O", 0.1489, 0.5815, 0.984], ["O", 0.5984, 0.8592, 0.7205], ["O", 0.5078, 0.2124, 0.9563], ["O", 0.4133, 0.073, 0.599], ["O", 0.3461, 0.3533, 0.862], ["Si", 0.1327, 0.1176, 0.5152], ["O", 0.0702, 0.8745, 0.7751], ["Ta", 0.4279, 0.8851, 0.6977], ["O", 0.3743, 0.3768, 0.9924], ["O", 0.1153, 0.6202, 0.5651], ["O", 0.1912, 0.224, 0.4843], ["Si", 0.8169, 0.7462, 0.54]]}, "structure_after_r2scan": {"lattice_angstrom": [[10.88, 0.0, 0.0], [0.0, 10.88, 0.0], [0.0, 0.0, 30.626]], "sites_fractional": [["Si", 0.9938, 0.9773, 0.4373], ["Si", 0.2438, 0.268, 0.4363], ["Si", 0.9682, 0.4782, 0.4456], ["Si", 0.2707, 0.7835, 0.4495], ["Si", 0.4631, 0.0, 0.4421], ["Si", 0.7764, 0.2625, 0.437], ["Si", 0.4818, 0.4306, 0.4468], ["Si", 0.7725, 0.7875, 0.4423], ["Si", 0.1115, 0.3872, 0.3971], ["Si", 0.3573, 0.1253, 0.3949], ["Si", 0.1324, 0.8645, 0.397], ["Si", 0.3847, 0.6225, 0.412], ["Si", 0.6258, 0.3643, 0.3955], ["Si", 0.8863, 0.1234, 0.3966], ["Si", 0.6181, 0.8877, 0.4029], ["Si", 0.8677, 0.6279, 0.4022], ["Si", 0.002, 0.2527, 0.3529], ["Si", 0.2438, 0.995, 0.352], ["Si", 0.998, 0.7436, 0.3552], ["Si", 0.2548, 0.5085, 0.3585], ["Si", 0.4954, 0.2437, 0.3532], ["Si", 0.7489, 0.0016, 0.3555], ["Si", 0.4997, 0.7482, 0.3595], ["Si", 0.7481, 0.5018, 0.3552], ["Si", 0.125, 0.125, 0.3108], ["Si", 0.375, 0.375, 0.3108], ["Si", 0.125, 0.625, 0.3108], ["Si", 0.375, 0.875, 0.3108], ["Si", 0.625, 0.125, 0.3108], ["Si", 0.875, 0.375, 0.3108], ["Si", 0.625, 0.625, 0.3108], ["Si", 0.875, 0.875, 0.3108], ["Si", 0.0, 0.0, 0.2664], ["Si", 0.25, 0.25, 0.2664], ["Si", 0.0, 0.5, 0.2664], ["Si", 0.25, 0.75, 0.2664], ["Si", 0.5, 0.0, 0.2664], ["Si", 0.75, 0.25, 0.2664], ["Si", 0.5, 0.5, 0.2664], ["Si", 0.75, 0.75, 0.2664], ["Si", 0.125, 0.375, 0.222], ["Si", 0.375, 0.125, 0.222], ["Si", 0.125, 0.875, 0.222], ["Si", 0.375, 0.625, 0.222], ["Si", 0.625, 0.375, 0.222], ["Si", 0.875, 0.125, 0.222], ["Si", 0.625, 0.875, 0.222], ["Si", 0.875, 0.625, 0.222], ["Si", 0.0, 0.25, 0.1776], ["Si", 0.25, 0.0, 0.1776], ["Si", 0.0, 0.75, 0.1776], ["Si", 0.25, 0.5, 0.1776], ["Si", 0.5, 0.25, 0.1776], ["Si", 0.75, 0.0, 0.1776], ["Si", 0.5, 0.75, 0.1776], ["Si", 0.75, 0.5, 0.1776], ["Si", 0.125, 0.125, 0.1332], ["Si", 0.375, 0.375, 0.1332], ["Si", 0.125, 0.625, 0.1332], ["Si", 0.375, 0.875, 0.1332], ["Si", 0.625, 0.125, 0.1332], ["Si", 0.875, 0.375, 0.1332], ["Si", 0.625, 0.625, 0.1332], ["Si", 0.875, 0.875, 0.1332], ["Si", 0.0066, 0.9933, 0.0919], ["Si", 0.2545, 0.2455, 0.0931], ["Si", 0.9932, 0.508, 0.0884], ["Si", 0.2533, 0.7529, 0.0854], ["Si", 0.5, 0.998, 0.0876], ["Si", 0.7465, 0.249, 0.0909], ["Si", 0.5058, 0.5044, 0.0866], ["Si", 0.7552, 0.7402, 0.0861], ["Si", 0.1326, 0.3795, 0.0553], ["Si", 0.3676, 0.1236, 0.0451], ["Si", 0.1198, 0.878, 0.041], ["Si", 0.3904, 0.6378, 0.0393], ["Si", 0.625, 0.3658, 0.0433], ["Si", 0.8824, 0.1239, 0.0535], ["Si", 0.6371, 0.8785, 0.045], ["Si", 0.8705, 0.6121, 0.0331], ["Si", 0.0114, 0.2505, 0.0147], ["Si", 0.2058, 0.0473, 0.002], ["Si", 0.9712, 0.78, 0.9957], ["Si", 0.2643, 0.4847, 0.0102], ["Si", 0.4618, 0.2744, 0.0032], ["Si", 0.7814, 0.9962, 0.0056], ["Si", 0.5382, 0.7569, 0.9933], ["Si", 0.7832, 0.4129, 0.9922], ["O", 0.6234, 0.1584, 0.6318], ["O", 0.871, 0.8905, 0.9832], ["O", 0.3724, 0.7342, 0.7126], ["O", 0.9058, 0.5825, 0.8213], ["O", 0.0585, 0.5545, 0.7014], ["O", 0.1307, 0.8834, 0.8698], ["Ta", 0.0299, 0.2249, 0.6069], ["Ta", 0.9805, 0.5267, 0.5573], ["O", 0.2655, 0.775, 0.9316], ["O", 0.255, 0.6369, 0.8587], ["O", 0.8171, 0.1701, 0.8931], ["O", 0.5381, 0.3553, 0.4904], ["O", 0.9453, 0.937, 0.7053], ["O", 0.75, 0.9618, 0.6563], ["Ta", 0.5156, 0.3076, 0.8144], ["O", 0.8774, 0.3924, 0.8695], ["Ta", 0.0834, 0.4202, 0.7561], ["Ta", 0.2563, 0.9899, 0.5976], ["O", 0.2484, 0.0505, 0.5381], ["O", 0.9572, 0.0541, 0.8351], ["O", 0.7381, 0.7515, 0.493], ["O", 0.8052, 0.7405, 0.6717], ["O", 0.7435, 0.7949, 0.5765], ["Si", 0.6527, 0.6569, 0.9117], ["O", 0.5369, 0.5884, 0.8886], ["O", 0.5901, 0.5825, 0.7316], ["O", 0.816, 0.5807, 0.5459], ["Ta", 0.2775, 0.929, 0.9014], ["Si", 0.0818, 0.9074, 0.7214], ["O", 0.2764, 0.5303, 0.6601], ["O", 0.0332, 0.5599, 0.8924], ["O", 0.981, 0.3645, 0.5708], ["O", 0.4433, 0.3114, 0.6024], ["Ta", 0.2233, 0.6325, 0.705], ["O", 0.4909, 0.4339, 0.6748], ["O", 0.1546, 0.2902, 0.7284], ["Ta", 0.7886, 0.8624, 0.7166], ["O", 0.9419, 0.5595, 0.6206], ["O", 0.8662, 0.371, 0.4548], ["Si", 0.5536, 0.9011, 0.9075], ["O", 0.0893, 0.221, 0.8795], ["O", 0.0612, 0.0132, 0.4829], ["O", 0.3717, 0.8921, 0.4621], ["O", 0.1629, 0.0293, 0.7143], ["O", 0.2929, 0.0905, 0.8696], ["O", 0.8604, 0.8068, 0.8365], ["O", 0.3669, 0.2388, 0.7857], ["O", 0.7714, 0.9956, 0.7632], ["Si", 0.8998, 0.5366, 0.8726], ["O", 0.3126, 0.5151, 0.9245], ["O", 0.1345, 0.7845, 0.6994], ["O", 0.308, 0.9056, 0.6508], ["O", 0.4766, 0.4975, 0.8082], ["O", 0.5898, 0.1684, 0.7839], ["O", 0.1033, 0.1534, 0.9886], ["Si", 0.1191, 0.7499, 0.5405], ["O", 0.652, 0.3912, 0.7818], ["O", 0.2627, 0.0126, 0.9536], ["Ta", 0.0056, 0.901, 0.8289], ["O", 0.1886, 0.3122, 0.6213], ["O", 0.0141, 0.517, 0.494], ["O", 0.7159, 0.3588, 0.9475], ["Ta", 0.3787, 0.5303, 0.8703], ["O", 0.9658, 0.3312, 0.6561], ["O", 0.7258, 0.096, 0.9707], ["O", 0.3464, 0.2342, 0.6884], ["Ta", 0.9285, 0.2331, 0.8554], ["O", 0.7638, 0.1757, 0.6984], ["O", 0.8589, 0.2309, 0.7965], ["O", 0.5, 0.1007, 0.4798], ["O", 0.0332, 0.7385, 0.9495], ["O", 0.6766, 0.6386, 0.8084], ["O", 0.5942, 0.6423, 0.646], ["O", 0.8734, 0.1436, 0.6199], ["O", 0.1734, 0.8463, 0.5752], ["O", 0.9169, 0.3408, 0.9872], ["O", 0.3447, 0.3724, 0.4487], ["O", 0.7368, 0.4707, 0.6762], ["O", 0.4303, 0.8852, 0.8772], ["Ta", 0.1637, 0.6342, 0.9252], ["O", 0.6547, 0.7985, 0.8945], ["Si", 0.6028, 0.5339, 0.7807], ["O", 0.2228, 0.5441, 0.7574], ["O", 0.0973, 0.3517, 0.8122], ["Si", 0.5157, 0.1808, 0.5961], ["Si", 0.5817, 0.2131, 0.4994], ["O", 0.587, 0.1877, 0.5507], ["Ta", 0.6756, 0.7929, 0.6328], ["O", 0.1803, 0.1197, 0.7925], ["Si", 0.7551, 0.112, 0.6494], ["Ta", 0.2749, 0.1455, 0.7377], ["Ta", 0.2263, 0.2226, 0.8395], ["Si", 0.6004, 0.5288, 0.6814], ["O", 0.7857, 0.5991, 0.899], ["O", 0.1336, 0.0801, 0.6229], ["O", 0.9653, 0.7611, 0.5362], ["O", 0.5858, 0.2742, 0.8672], ["Ta", 0.7453, 0.1614, 0.7594], ["O", 0.0409, 0.1597, 0.5491], ["O", 0.8388, 0.7384, 0.7567], ["O", 0.7188, 0.1956, 0.4801], ["O", 0.4008, 0.0174, 0.7279], ["O", 0.9199, 0.4165, 0.7389], ["O", 0.5284, 0.8792, 0.6347], ["O", 0.1904, 0.7557, 0.4941], ["Si", 0.8156, 0.6918, 0.8058], ["Ta", 0.912, 0.48, 0.6738], ["O", 0.8829, 0.8853, 0.4512], ["O", 0.5021, 0.864, 0.9565], ["Ta", 0.6573, 0.1959, 0.9253], ["O", 0.6265, 0.6598, 0.9645], ["O", 0.5987, 0.0387, 0.901], ["Ta", 0.3391, 0.3619, 0.648], ["O", 0.158, 0.55, 0.9793], ["O", 0.611, 0.8528, 0.7119], ["O", 0.5072, 0.2219, 0.9559], ["O", 0.411, 0.0771, 0.6003], ["O", 0.3508, 0.3544, 0.8541], ["Si", 0.1345, 0.1113, 0.5124], ["O", 0.0747, 0.8765, 0.7743], ["Ta", 0.4374, 0.8816, 0.6909], ["O", 0.3557, 0.3759, 0.9918], ["O", 0.1328, 0.6137, 0.5621], ["O", 0.1836, 0.2207, 0.4817], ["Si", 0.8166, 0.7271, 0.5365]]}, "definitions": "The barrier for holes is the channel's valence edge less the insulator's, and that for electrons is the insulator's conduction edge less the channel's. By our own rule, the glass's valence edge passes over one filled level for every 20 anions, which in oxides usually puts it 0.2 to 0.7 eV under the highest, and with nitrogen can put it further. Its conduction edge passes over up to as many empty levels that are spread over fewer than ten atoms.", "run_times": ["r²SCAN and HSE06 on the channel's crystal in our DFT code (8 atoms): 26 s on 16 vCPUs (Intel Xeon).", "melt, quench and vibrations of the glass with PET-MAD, 6 runs (99 atoms): 1,942 to 2,043 s each on 4 vCPUs (AMD EPYC).", "r²SCAN relaxation of the glass in our DFT code, 6 runs (99 atoms): 217 to 488 s each on 16 vCPUs (AMD EPYC, Intel Xeon).", "levels of the glass in our DFT code, once with HSE06 and twice with dielectric-dependent PBE0, 6 runs (99 atoms): 219 to 528 s each on 16 vCPUs (AMD EPYC, Intel Xeon).", "melt and quench of the insulator on the channel with PET-MAD, 10 runs (213 atoms): 507 to 1,088 s each on 16 vCPUs (AMD EPYC, Intel Xeon).", "r²SCAN relaxation of the stack in our DFT code, 10 runs (213 atoms): 96 to 219 s each on 16 vCPUs (AMD EPYC, Intel Xeon)."]}